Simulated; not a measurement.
{"formula": "LaIr5Si2", "space_group": "Immm", "property": "electric field gradients and quadrupole couplings", "method": {"name": "r²SCAN", "program": "dft", "known_error": "These runs use's own PAW data, which differ from the ground state's."}, "notes": ["The gradients are for atoms at rest. Vzz is the tensor's principal value of largest size. A coupling is the size of eQVzz/h, for the isotope's tabulated quadrupole moment Q (Stone, IAEA, INDC(NDS)-0833, 2021). A site's number counts its element's sites in the structure's order.", "Spin–orbit coupling is left out, which can move the gradients at and beside Ir. In our tests it moved some heavy elements' by next to nothing, and Bi's in Bi₂Se₃ by over half."], "caution": "Some of these results are doubtful; see the notes after them.", "values": {"sites": {"La": {"Vzz_1e21_V_per_m2": 3.9, "asymmetry": 0.43, "isotope": "139La", "quadrupole_coupling_size_MHz": 19.4, "highest_NQR_line_MHz": 4.09}, "Ir1": {"Vzz_1e21_V_per_m2": 15.7, "asymmetry": 0.51, "Vzz_axis": "along b", "isotope": "191Ir", "quadrupole_coupling_size_MHz": 310, "highest_NQR_line_MHz": 161}, "Ir2": {"Vzz_1e21_V_per_m2": -15.5, "asymmetry": 0.61, "Vzz_axis": "towards a neighbouring Si", "isotope": "191Ir", "quadrupole_coupling_size_MHz": 307, "highest_NQR_line_MHz": 163}, "Si": {"Vzz_1e21_V_per_m2": 3.72, "asymmetry": 0.37}}}, "structure": {"cell": {"a": 3.908, "b": 6.881, "c": 9.669}, "sites": [["La", "2a", 0, 0, 0], ["Ir", "2d", 0.5, 0, 0.5], ["Ir", "8l", 0, 0.1978, 0.3526], ["Si", "4j", 0.5, 0, 0.2593]], "relaxed_in": "r²SCAN", "starting_structure": "a calculated one from the Alexandria database"}, "ground_state": {"method": "r²SCAN", "program": "dft", "energy_above_hull_meV_per_atom": 52, "magnetic_order": "none"}, "notes_on_the_results": {"notes": ["By Löwdin's projections in the DFT code, Ir1's d orbitals hold 8.02 electrons, and dxy + dx²−y² − (dxz + dyz)/2 − dz² is −0.08, with z along the axis of Vzz; Ir2's d orbitals hold 8.03 electrons, and dxy + dx²−y² − (dxz + dyz)/2 − dz² is +0.06, with z along the axis of Vzz. These counts move charge from anions to cations, so they compare only between sites with like neighbours, and to about 0.03 electron. A positive imbalance makes Vzz more positive, but uneven p orbitals, which aren't counted, often outweigh it.", "The gradient at Ir1 and Ir2 is less sure than the known error says.", "At La and Si, a coarser mesh of k-points may change the gradient by up to a quarter, or by 0.04 × 10²¹ V/m² where it is small."]}, "run_times": {"this_property": ["r²SCAN single point with electric field gradients (8 atoms, 3,600 k-points): 2.4 min on 4 vCPUs (Intel Xeon).", "r²SCAN single point with electric field gradients on a coarser k-mesh as a check (8 atoms, 1,536 k-points): 65 s on 4 vCPUs (Intel Xeon).", "r²SCAN single point (8 atoms, 675 k-points): 26 s on 4 vCPUs (AMD EPYC).", "Together these used 16 vCPU-minutes."]}}